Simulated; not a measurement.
{"formula": "Sr2RuPdN", "space_group": "P4/mmm", "property": "Mössbauer parameters", "of": {"nucleus": "99Ru"}, "method": {"name": "r²SCAN", "program": "dft", "known_error": "In our tests its isomer shifts missed 11 measured ones by 0.06 mm/s on average, of a range of 1.9."}, "notes": ["The parameters are for atoms at rest. Velocities are for the γ ray of 89.4 keV. The coupling is eQVzz, for the excited level's tabulated quadrupole moment Q of +231 mb (Stone, IAEA, INDC(NDS)-0833, 2021).", "The isomer shift is against Ru metal, from the density at the nucleus by a straight line that is fitted to the measured shifts of 11 sites. Four of those are complex ions, which we calculated in salts of our own choice. We haven't compared this nucleus's calculated couplings with measured ones."], "structure": {"cell": {"a": 5.339, "c": 3.762}, "sites": [["Sr", "2e", 0, 0.5, 0.5], ["Ru", "1a", 0, 0, 0], ["Pd", "1c", 0.5, 0.5, 0], ["N", "1b", 0, 0, 0.5]], "relaxed_in": "r²SCAN", "starting_structure": "a calculated one from the Alexandria database"}, "values": {"sites": {"Ru": {"isomer_shift_mm_per_s": 0.04, "quadrupole_coupling_mm_per_s": -1.73, "Vzz_1e21_V_per_m2": -22.3, "asymmetry": 0, "Vzz_axis": "along c (towards a neighbouring N)"}}}, "ground_state": {"method": "r²SCAN", "program": "dft", "energy_above_hull_meV_per_atom": 118, "magnetic_order": "none"}, "notes_on_the_results": {"notes": ["By Löwdin's projections, Ru's d orbitals hold 7.12 electrons, and dxy + dx²−y² − (dxz + dyz)/2 − dz² is +1.01, with z along the axis of Vzz. These counts move charge from anions to cations, so they compare only between sites with like neighbours, and to about 0.03 electron. A positive imbalance makes Vzz more positive, but uneven p orbitals, which aren't counted, often outweigh it."]}, "run_times": {"this_property": ["r²SCAN single point with electric field gradients, 2 runs (5 atoms): 13 s (1,764 k-points) and 25 s (3,630 k-points) on 4 vCPUs (AMD EPYC).", "r²SCAN single point (5 atoms, 800 k-points): 10 s on 4 vCPUs (AMD EPYC).", "Together these used 3.2 vCPU-minutes."]}}